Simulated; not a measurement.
{"formula": "Ba8Mn8O21", "space_group": "Pm", "property": "refractive index and optical absorption", "method": {"name": "r²SCAN+U by independent particles, moved to HSE06's gap, without excitons, local fields, phonons or spin–orbit coupling", "program": "dft", "known_error": "We have no test on magnets, and in our tests on 54 other crystals with direct gaps over 1.2 eV, it missed the refractive index measured below the gap by 3% on average."}, "notes": ["In a magnet one shift for all transitions is crude, and those within an ion's own shell, which colour many such crystals, are missing.", "The onsets share the error of HSE06's gap. In our tests on 44 magnetic insulators of 3d metals, HSE06 missed the measured gap, mostly an edge of absorption, by 0.7 eV on average, and was usually too wide.", "Coordinates of k are in the reciprocal axes of the conventional cell.", "The remaining notes are on the crystal's structure and ground state.", "In our tests on oxides, the gap in r²SCAN with a U missed measured ones by 0.5 eV on average, and was about as often too wide as too narrow.", "r²SCAN+U can choose the wrong magnetic order, or give one to a crystal that really has none."], "structure": {"cell": {"a": 5.688, "b": 9.361, "c": 9.896, "beta": 90.36}, "sites": [["Ba", "1a", 0, 0, 0], ["Ba", "1a", 0.4824, 0, 0.5004], ["Ba", "1b", 0.4953, 0.5, 0.8334], ["Ba", "1b", 0.9816, 0.5, 0.3304], ["Ba", "2c", 0.4821, 0.2624, 0.1687], ["Ba", "2c", 0.9828, 0.2202, 0.66], ["Mn", "2c", 0.0024, 0.1393, 0.3353], ["Mn", "2c", 0.4884, 0.1383, 0.833], ["Mn", "2c", 0.5044, 0.3591, 0.503], ["Mn", "2c", 0.987, 0.355, 0.9983], ["O", "1a", 0.2203, 0, 0.2588], ["O", "1a", 0.2698, 0, 0.7623], ["O", "1a", 0.4945, 0, 0.9781], ["O", "1a", 0.7032, 0, 0.7597], ["O", "1a", 0.9843, 0, 0.4801], ["O", "1b", 0.2043, 0.5, 0.054], ["O", "1b", 0.4827, 0.5, 0.3624], ["O", "1b", 0.7223, 0.5, 0.5842], ["O", "1b", 0.7691, 0.5, 0.0513], ["O", "2c", 0.2386, 0.2516, 0.9093], ["O", "2c", 0.2397, 0.2669, 0.4316], ["O", "2c", 0.4824, 0.2507, 0.672], ["O", "2c", 0.7378, 0.2512, 0.9085], ["O", "2c", 0.7373, 0.2344, 0.4048], ["O", "2c", 0.9803, 0.2407, 0.1699]], "relaxed_in": "r²SCAN+U (U = 1.7 eV on Mn)", "starting_structure": "a calculated one from the Materials Project"}, "values": {"refractive_index_at_long_wavelengths": 2.21, "electronic_permittivity": 4.89, "refractive_index_at_589_nm": 2.35, "refractive_index_at_589_nm_by_polarisation": {"at 28° from c": 2.3, "at 28° from a": 2.33, "along b": 2.4}, "birefringence_at_long_wavelengths": 0.079, "birefringence_at_589_nm": 0.099, "abbe_number": null, "onset_of_direct_absorption_at_1_per_μm_eV": 2.66, "onset_above_band_gap_eV": 0.14, "onset_of_direct_absorption_at_10_per_μm_eV": 3.08, "direct_absorption_at_589_nm_per_μm": 0, "efficiency_of_an_ideal_solar_cell_0.5_μm_thick_by_direct_absorption_percent": 9.2}, "ground_state": {"method": "r²SCAN+U", "program": "dft", "energy_above_hull_meV_per_atom": 0, "magnetic_order": "antiferromagnetic"}, "notes_on_the_results": {"notes": ["Every transition is moved up by 1.00 eV, which makes the least direct gap 2.53 eV, as in HSE06. That is also its band gap, to within 0.02 eV.", "The transition across r²SCAN+U's least direct gap, at the zone-boundary point k = (0, 0, 0.5), is forbidden or nearly so: its Kane energy 2|p|²/m is under 0.01 eV. The first transition at that point whose mean Kane energy is 1 eV or more lies 3.01 eV higher.", "Some polarisation reaches 1 per μm at 2.55 eV, and at 2.71 eV all of them do, a spread of 0.15 eV. The first polarisation lies at 21° from c and the last at 3° from a, 66° apart. In between, the strongest absorption falls back to 1.3 per μm, at 2.64 eV.", "Up to 10 eV, the mean ε₂, smoothed by 0.1 eV, has peaks of 4.3 at 4.0 eV, 3.9 at 5.4 eV and 4.6 at 6.8 eV.", "The mean index rises by 0.1658 from 656 to 486 nm, for an Abbe number of 8.1, which doesn't count, since the crystal absorbs at or near those wavelengths.", "Sunlight (AM1.5G) offers 5.9 mA/cm² above the band gap of 2.52 eV, of which a film 500 nm thick on a mirror, with no reflection at its front, absorbs 4.5. With only the radiative loss of a perfect absorber with that gap, a film's efficiency would be 9.2%."]}, "run_times": {"this_property": ["HSE06 single point with band energies (37 atoms, 16 k-points, bands at 4 k-points, spin-polarised): 78 s on 32 vCPUs (AMD EPYC).", "r²SCAN+U single point with independent-particle optics (37 atoms, 96 k-points, 48-point k-mesh for the optics, 355 bands, k·p interpolation between the k-points, spin-polarised): 22 s on one H100 GPU.", "r²SCAN+U single point with independent-particle optics (37 atoms, 96 k-points, 1 k-point for the optics, 133 empty bands, spin-polarised): 7.6 min on 16 vCPUs (AMD EPYC).", "Together these used 2.7 vCPU-hours and 22 s of an H100."]}}